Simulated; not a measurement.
{"formula": "V4Ru5Ge", "space_group": "P4/mmm", "property": "plasma frequency and Fermi velocity", "method": {"name": "r²SCAN", "program": "The DFT code and BoltzTraP2 26.3.1", "known_error": "In our tests on 28 metals, its plasma frequencies missed the measured ones by 13% in the median and were mostly too high, most of all in the magnets Fe and FeSn, at 1.7 and 2.6 times the measured."}, "notes": ["BoltzTraP2 interpolated the bands from 952 irreducible k-points. The sums over the Fermi surface are at 300 K, without spin–orbit coupling. The plasma frequency is Drude's, unscreened. All electrons are taken to have one mean free path λ, which isn't calculated. Correlations that make electrons heavier are left out.", "These are the figures of the magnetic order that is given, and can change much with that order.", "The remaining notes are on the crystal's structure and ground state.", "r²SCAN can give a metal moments that are too large, or that the real one lacks, and can choose the wrong order."], "caution": "The crystal's structure or ground state is in some doubt; see the notes after the results.", "values": {"plasma_frequency_eV": 3.88, "rms_fermi_velocity_1e5_m_per_s": 2.99, "resistivity_times_mean_free_path_1e-16_ohm_m2": 11.2, "lowest_plasma_frequency_eV": 2.13, "highest_plasma_frequency_eV": 4.5, "resistivity_times_mean_free_path_along_best_axis_1e-16_ohm_m2": 8.58, "resistivity_times_mean_free_path_along_worst_axis_1e-16_ohm_m2": 29.0, "spin_polarisation_of_current_percent": 29}, "structure": {"cell": {"a": 2.998, "c": 14.968}, "sites": [["V", "2g", 0, 0, 0.0997], ["V", "2g", 0, 0, 0.2995], ["Ru", "1c", 0.5, 0.5, 0], ["Ru", "2h", 0.5, 0.5, 0.1981], ["Ru", "2h", 0.5, 0.5, 0.4017], ["Ge", "1b", 0, 0, 0.5]], "relaxed_in": "r²SCAN", "starting_structure": "a calculated one from the Alexandria database"}, "ground_state": {"method": "r²SCAN", "program": "dft", "energy_above_hull_meV_per_atom": 59, "magnetic_order": "ferromagnetic", "kind_of_order_is_decided_in_this_method": false}, "notes_on_the_results": {"notes": ["The plasma frequency is 4.50 eV in the ab plane and 2.13 along c, with a root mean square of 3.88.", "The resistivity times λ is 8.58 × 10⁻¹⁶ Ω m² in the ab plane and 29.0 along c, with a harmonic mean of 11.2.", "The mean plasma frequency is 3.11 eV for the majority spin and 2.32 eV for the minority spin, which add in squares. In these sums the two spins have 0.74 and 0.13 states per eV and atom, with root-mean-square velocities of 2.60 and 4.60 × 10⁵ m/s. With one relaxation time, the current's spin polarisation is 29%, in favour of the majority spin.", "The remaining notes are on the crystal's structure and ground state.", "The magnetic order is undecided, since the lowest states are too close to rank with confidence."]}, "run_times": {"this_property": ["r²SCAN single point with band energies, 8 runs (10 atoms, 1,024 k-points, spin-polarised): from 22 s (bands at 70 k-points) to 46 s (bands at 320 k-points) on 16 vCPUs, summing to 4.7 min.", "BoltzTraP2, band interpolation and Boltzmann transport, 4 runs (10 atoms, 22 bands): from 9 s (156 irreducible k-points) to 18 s (952 irreducible k-points) on 4 vCPUs (AMD EPYC), summing to 50 s.", "Together these used 79 vCPU-minutes."]}}